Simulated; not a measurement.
{"formula": "BaO", "space_group": "Fm-3m", "property": "the formation energy and the cohesive energy", "method": {"name": "the RPA on formation and cohesion, starting from the crystal as relaxed in r²SCAN", "program": "VASP 6.6.1", "as_run": ["VASP calculated the energy by the RPA, with exact exchange, on r²SCAN's orbitals, for the structure that r²SCAN relaxed, and moved no atom."], "by_quantity": ["formation energy, cohesive energy: RPA"], "in_general": "Exact exchange plus correlation in the random-phase approximation (RPA), on r²SCAN's orbitals, for the relaxed crystal, its elements and most free atoms, without vibrations. It takes metals and magnets. In our tests it missed 41 measured formation enthalpies by 0.05 eV per atom on average, and r²SCAN by 0.07. Twelve light insulators' cohesive energies were 0.1 to 0.4 eV per atom below the measurements in Goldzak et al. (2022). VASP gives the exchange and correlation energies. In a second check, our DFT code repeats them for the crystal and most elements, but no free atom. Our own scripts combine and extrapolate runs with several cutoffs, k-meshes, boxes and frozen cores.", "caveats": ["In our tests the RPA bound most nonmagnetic oxides and fluorides too weakly, usually by under 0.1 eV per atom, and at worst by about 0.2.", "The error is judged from the changes with the k-mesh and from tests against a second program. The cohesive energy's error also has an allowance for the free atoms, which is largest, and partly a guess, for an open d shell. Both errors leave out the RPA's own error.", "The RPA's orbitals, r²SCAN's and not PBEsol's, were chosen here partly because they matched measured energies and volumes slightly better, in tests that may have included this crystal."]}, "notes": ["VASP calculated the energy by the RPA, with exact exchange, on r²SCAN's orbitals, for the structure that r²SCAN relaxed, and moved no atom.", "The error is judged from the changes with the k-mesh and from tests against a second program. The cohesive energy's error also has an allowance for the free atoms, which is largest, and partly a guess, for an open d shell. Both errors leave out the RPA's own error. Between two forms of one formula the elements cancel, which usually leaves an error of 0.01 to 0.025 eV per atom. The calculations went as far as 125 k-points for BaO."], "values": {"formation_energy_by_the_RPA_in_eV_per_atom": -2.81, "cohesive_energy_by_the_RPA_in_eV_per_atom": 4.93}, "structure": {"cell": {"a": 5.544}, "sites": [["Ba", "4a", 0, 0, 0], ["O", "4b", 0.5, 0.5, 0.5]], "relaxed_in": "r²SCAN", "starting_structure": "a measured one from the Crystallography Open Database"}, "notes_on_the_results": {"notes": ["Formation energy by the RPA: −2.81 ± 0.03 eV per atom, from bcc Ba (space group Im-3m) and O₂ molecules, whose energies were found beforehand. Solid Ba is as r²SCAN+rVV10 relaxed it.", "r²SCAN itself gives a formation energy of −2.760 eV per atom. In our tests the RPA bound most nonmagnetic oxides and fluorides too weakly, usually by under 0.1 eV per atom, and at worst by about 0.2.", "Cohesive energy by the RPA: 4.93 ± 0.05 eV per atom, from free atoms, without zero-point motion. For comparison, it gives 1.80 for bcc Ba and 2.46 for O₂ molecules, in eV per atom.", "r²SCAN itself gives a cohesive energy of 5.20 eV per atom. On the same structure as the RPA, exact exchange alone gives 2.8 eV per atom."], "on_the_method": {"uncertainty_of_the_calculation": {"formation energy": "0.03 eV per atom", "cohesive energy": "0.05 eV per atom"}}}, "run_times": {"this_calculation": ["Choice of k-meshes: 1 s on 4 vCPUs (AMD EPYC).", "VASP, r²SCAN ground state, 4 runs (2 atoms): from 13 s (3×3×3 k-mesh) to 20 s (864 k-points) on 16 vCPUs, summing to 67 s.", "VASP, RPA@r²SCAN total energy with its ground state (2 atoms, 4×4×4 k-mesh, 540 eV cutoff, all bands, 360 eV response cutoff): 7.0 min on 16 vCPUs (AMD EPYC).", "VASP, RPA@r²SCAN total energy at reduced cutoffs with its ground state, 2 runs (2 atoms, 400 eV cutoff, bands to 220 eV, 150 eV response cutoff): 46 s (4×4×4 k-mesh) and 74 s (5×5×5 k-mesh) on 16 vCPUs (AMD EPYC).", "Together these used 2.7 vCPU-hours."]}}